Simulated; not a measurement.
{"series": "Crystals in I4/mmm with 1 Lu, 2 Si and 2 X in the primitive cell: Hall coefficients", "what_changes": "the element X, and at times its site or the structure's type", "about": "These values are gathered from the members' own records, and the series may have further members that aren't given here. A pair of members is compared in the methods that have both. The methods disagree on it if two put it in opposite orders, each by more than any stated margin, and it's otherwise too close to tell if one is within that margin. Signs are counted likewise. A percentage is null where the mean size is within the margin. Agreement between methods doesn't show that they're right.", "quantities": [{"quantity": "the mean weak-field Hall coefficient at 295 K, for equal mean free paths, in 1e-10 m³/C", "methods_and_checks": ["Plane-wave PAW DFT, on perfect crystals at zero pressure, some of which may really be disordered, or stable only at another pressure or temperature. The main method is r²SCAN. Every method takes the main one's 0 K lattice. The transport is semiclassical, and the scattering isn't calculated: all states are assumed to have equal paths. The mean is a third of the Hall tensor's trace, and is negative for electrons. Our Hall coefficients missed their lab check, which was fixed beforehand for equal paths. In 15 nonmagnetic compounds at room temperature, two of them silicides and none an aluminide, the main method's differed from the measured ones by a median 59%, with one sign wrong, and 5 of 14 elements' signs were wrong too. For equal times the compounds' differed by 57%, with no sign wrong. With the phonons' own scattering they differed by 39%, with no sign wrong, in the 14 that gave a value. Most of the measurements are of films or were read off figures, and three doubtful ones were left out. Other studies of three of our worst misses, which we looked for only afterwards, differ from those used by up to tenfold and lie nearer to ours, so these figures may overstate our errors up to twofold."], "members": [{"member": "LuNi2Si2 (I4/mmm)", "note": "In r²SCAN its bands' parts of the mean Hall coefficient for equal paths nearly cancel, so unequal scattering could change even its sign.", "r²SCAN": 0.131, "PBEsol": 0.162, "LAK": -0.023, "HSE06": 0.19, "r²SCAN with spin–orbit coupling": 0.147}, {"member": "LuCu2Si2 (I4/mmm)", "r²SCAN": 2.27, "PBEsol": 3.34, "LAK": 1.88, "HSE06": 1.87, "r²SCAN with spin–orbit coupling": 2.25}, {"member": "LuRu2Si2 (I4/mmm)", "r²SCAN": 1.57, "PBEsol": 1.44, "LAK": 1.56, "HSE06": 1.48, "r²SCAN with spin–orbit coupling": 1.57}, {"member": "LuPd2Si2 (I4/mmm)", "note": "In r²SCAN its bands' parts of the mean Hall coefficient for equal paths nearly cancel, so unequal scattering could change even its sign.", "r²SCAN": 0.597, "PBEsol": 0.681, "LAK": 0.593, "HSE06": 0.588, "r²SCAN with spin–orbit coupling": 0.602}, {"member": "LuOs2Si2 (I4/mmm)", "r²SCAN": 1.99, "PBEsol": 1.84, "LAK": 1.98, "HSE06": 2.1, "r²SCAN with spin–orbit coupling": 1.68}, {"member": "LuPt2Si2 (I4/mmm)", "note": "For a field along at least one axis, the Hall coefficient's sign depends on the scattering.", "r²SCAN": 1.4, "PBEsol": 1.41, "LAK": 1.43, "HSE06": 1.55, "r²SCAN with spin–orbit coupling": 1.71}], "agreement": {"margin": 0.05, "all methods": {"on_each_member's_sign": {"agree": 5, "disagree": 0, "too_close_to_tell": 1}, "on_each_pair's_order": {"agree": 12, "disagree": 2, "too_close_to_tell": 1}}, "PBEsol against r²SCAN": {"on_each_member's_sign": {"agree": 6, "disagree": 0}, "on_each_pair's_order": {"agree": 14, "disagree": 0, "too_close_to_tell": 1}, "mean_difference": 0.152, "mean_absolute_difference_as_percent_of_the_mean_size": 18.5, "mean_absolute_difference_in_changes_between_members_as_percent_of_their_mean_size": 45.0}, "LAK against r²SCAN": {"on_each_member's_sign": {"agree": 5, "disagree": 0, "too_close_to_tell": 1}, "on_each_pair's_order": {"agree": 14, "disagree": 1}, "mean_difference": -0.0897, "mean_absolute_difference_as_percent_of_the_mean_size": 7.5, "mean_absolute_difference_in_changes_between_members_as_percent_of_their_mean_size": 17.0}, "HSE06 against r²SCAN": {"on_each_member's_sign": {"agree": 6, "disagree": 0}, "on_each_pair's_order": {"agree": 13, "disagree": 2}, "mean_difference": -0.03, "mean_absolute_difference_as_percent_of_the_mean_size": 10.3, "mean_absolute_difference_in_changes_between_members_as_percent_of_their_mean_size": 22.7}, "r²SCAN with spin–orbit coupling against r²SCAN": {"on_each_member's_sign": {"agree": 6, "disagree": 0}, "on_each_pair's_order": {"agree": 13, "disagree": 1, "too_close_to_tell": 1}, "mean_difference": 0.000167, "mean_absolute_difference_as_percent_of_the_mean_size": 8.3, "mean_absolute_difference_in_changes_between_members_as_percent_of_their_mean_size": 21.4}}}, {"quantity": "the mean weak-field Hall coefficient at 295 K, for equal relaxation times, in 1e-10 m³/C", "methods_and_checks": ["Plane-wave PAW DFT, on perfect crystals at zero pressure, some of which may really be disordered, or stable only at another pressure or temperature. The main method is r²SCAN. Every method takes the main one's 0 K lattice. The transport is semiclassical, and the scattering isn't calculated: all states are assumed to have equal times. The mean is a third of the Hall tensor's trace, and is negative for electrons. Our Hall coefficients missed their lab check, which was fixed beforehand for equal paths. In 15 nonmagnetic compounds at room temperature, two of them silicides and none an aluminide, the main method's differed from the measured ones by a median 59%, with one sign wrong, and 5 of 14 elements' signs were wrong too. For equal times the compounds' differed by 57%, with no sign wrong. With the phonons' own scattering they differed by 39%, with no sign wrong, in the 14 that gave a value. Most of the measurements are of films or were read off figures, and three doubtful ones were left out. Other studies of three of our worst misses, which we looked for only afterwards, differ from those used by up to tenfold and lie nearer to ours, so these figures may overstate our errors up to twofold."], "members": [{"member": "LuNi2Si2 (I4/mmm)", "note": "In r²SCAN its bands' parts of the mean Hall coefficient for equal paths nearly cancel, so unequal scattering could change even its sign.", "r²SCAN": 0.318, "PBEsol": 0.355, "LAK": 0.267, "HSE06": 0.37, "r²SCAN with spin–orbit coupling": 0.387}, {"member": "LuCu2Si2 (I4/mmm)", "r²SCAN": 0.907, "PBEsol": 1.14, "LAK": 0.979, "HSE06": 0.839, "r²SCAN with spin–orbit coupling": 0.913}, {"member": "LuRu2Si2 (I4/mmm)", "r²SCAN": 1.76, "PBEsol": 1.78, "LAK": 1.68, "HSE06": 1.39, "r²SCAN with spin–orbit coupling": 1.65}, {"member": "LuPd2Si2 (I4/mmm)", "note": "In r²SCAN its bands' parts of the mean Hall coefficient for equal paths nearly cancel, so unequal scattering could change even its sign.", "r²SCAN": 0.236, "PBEsol": 0.389, "LAK": 0.201, "HSE06": 0.126, "r²SCAN with spin–orbit coupling": 0.329}, {"member": "LuOs2Si2 (I4/mmm)", "r²SCAN": 2.21, "PBEsol": 2.17, "LAK": 2.12, "HSE06": 1.83, "r²SCAN with spin–orbit coupling": 1.35}, {"member": "LuPt2Si2 (I4/mmm)", "note": "For a field along at least one axis, the Hall coefficient's sign depends on the scattering.", "r²SCAN": 0.866, "PBEsol": 1.04, "LAK": 0.781, "HSE06": 0.694, "r²SCAN with spin–orbit coupling": 1.08}], "agreement": {"margin": 0.05, "all methods": {"on_each_member's_sign": {"agree": 6, "disagree": 0}, "on_each_pair's_order": {"agree": 12, "disagree": 2, "too_close_to_tell": 1}}, "PBEsol against r²SCAN": {"on_each_member's_sign": {"agree": 6, "disagree": 0}, "on_each_pair's_order": {"agree": 13, "disagree": 0, "too_close_to_tell": 2}, "mean_difference": 0.0962, "mean_absolute_difference_as_percent_of_the_mean_size": 10.4, "mean_absolute_difference_in_changes_between_members_as_percent_of_their_mean_size": 13.6}, "LAK against r²SCAN": {"on_each_member's_sign": {"agree": 6, "disagree": 0}, "on_each_pair's_order": {"agree": 14, "disagree": 0, "too_close_to_tell": 1}, "mean_difference": -0.0448, "mean_absolute_difference_as_percent_of_the_mean_size": 6.6, "mean_absolute_difference_in_changes_between_members_as_percent_of_their_mean_size": 6.9}, "HSE06 against r²SCAN": {"on_each_member's_sign": {"agree": 6, "disagree": 0}, "on_each_pair's_order": {"agree": 14, "disagree": 0, "too_close_to_tell": 1}, "mean_difference": -0.175, "mean_absolute_difference_as_percent_of_the_mean_size": 18.3, "mean_absolute_difference_in_changes_between_members_as_percent_of_their_mean_size": 22.0}, "r²SCAN with spin–orbit coupling against r²SCAN": {"on_each_member's_sign": {"agree": 6, "disagree": 0}, "on_each_pair's_order": {"agree": 13, "disagree": 1, "too_close_to_tell": 1}, "mean_difference": -0.098, "mean_absolute_difference_as_percent_of_the_mean_size": 21.5, "mean_absolute_difference_in_changes_between_members_as_percent_of_their_mean_size": 42.4}}}, {"quantity": "the transverse magnetoresistance at 295 K, in 10 T and for a path of 10 nm, in %", "methods_and_checks": ["Plane-wave PAW DFT, on perfect crystals at zero pressure, some of which may really be disordered, or stable only at another pressure or temperature. The main method is r²SCAN. Every method takes the main one's 0 K lattice. The transport is semiclassical, and the scattering isn't calculated: all states are assumed to have equal paths. It's a mean over three axes at right angles, and has no lab check."], "members": [{"member": "LuNi2Si2 (I4/mmm)", "r²SCAN": 0.83, "PBEsol": 0.82, "LAK": 0.89, "HSE06": 0.83, "r²SCAN with spin–orbit coupling": 0.76}, {"member": "LuCu2Si2 (I4/mmm)", "r²SCAN": 0.56, "PBEsol": 0.93, "LAK": 0.41, "HSE06": 0.42, "r²SCAN with spin–orbit coupling": 0.56}, {"member": "LuRu2Si2 (I4/mmm)", "r²SCAN": 0.38, "PBEsol": 0.45, "LAK": 0.39, "HSE06": 0.37, "r²SCAN with spin–orbit coupling": 0.36}, {"member": "LuPd2Si2 (I4/mmm)", "r²SCAN": 0.77, "PBEsol": 0.77, "LAK": 0.73, "HSE06": 0.69, "r²SCAN with spin–orbit coupling": 0.68}, {"member": "LuOs2Si2 (I4/mmm)", "r²SCAN": 0.71, "PBEsol": 0.74, "LAK": 0.71, "HSE06": 0.73, "r²SCAN with spin–orbit coupling": 0.53}, {"member": "LuPt2Si2 (I4/mmm)", "r²SCAN": 0.85, "PBEsol": 0.81, "LAK": 0.88, "HSE06": 0.89, "r²SCAN with spin–orbit coupling": 0.67}], "agreement": {"margin": 0.01, "all methods": {"on_each_member's_sign": {"agree": 6, "disagree": 0}, "on_each_pair's_order": {"agree": 8, "disagree": 6, "too_close_to_tell": 1}}, "PBEsol against r²SCAN": {"on_each_member's_sign": {"agree": 6, "disagree": 0}, "on_each_pair's_order": {"agree": 10, "disagree": 4, "too_close_to_tell": 1}, "mean_difference": 0.07, "mean_absolute_difference_as_percent_of_the_mean_size": 12.7, "mean_absolute_difference_in_changes_between_members_as_percent_of_their_mean_size": 72.0}, "LAK against r²SCAN": {"on_each_member's_sign": {"agree": 6, "disagree": 0}, "on_each_pair's_order": {"agree": 14, "disagree": 0, "too_close_to_tell": 1}, "mean_difference": -0.015, "mean_absolute_difference_as_percent_of_the_mean_size": 7.1, "mean_absolute_difference_in_changes_between_members_as_percent_of_their_mean_size": 39.4}, "HSE06 against r²SCAN": {"on_each_member's_sign": {"agree": 6, "disagree": 0}, "on_each_pair's_order": {"agree": 14, "disagree": 1}, "mean_difference": -0.0283, "mean_absolute_difference_as_percent_of_the_mean_size": 7.1, "mean_absolute_difference_in_changes_between_members_as_percent_of_their_mean_size": 37.6}, "r²SCAN with spin–orbit coupling against r²SCAN": {"on_each_member's_sign": {"agree": 6, "disagree": 0}, "on_each_pair's_order": {"agree": 12, "disagree": 2, "too_close_to_tell": 1}, "mean_difference": -0.09, "mean_absolute_difference_as_percent_of_the_mean_size": 13.2, "mean_absolute_difference_in_changes_between_members_as_percent_of_their_mean_size": 43.5}}}]}